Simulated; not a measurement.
{"material": "amorphous Nb₀.₇Al₀.₃O₂.₂ on monolayer WSe₂", "family": "amorphous insulators on monolayer channels", "design": {"channel": "WSe2", "host": "Nb", "guest": "Al", "share": 0.3, "nitrogen": 0}, "what": "one periodic stack of amorphous Nb₀.₇Al₀.₃O₂.₂ and monolayer WSe₂, with two interfaces", "formula": "Al12Nb28W12H8O92Se24", "method": "A stack is periodic, with one perfect trigonal prismatic sheet of 12 formula units between the two faces of a film of the insulator. The film was melted and quenched alone by the learned potential PET-MAD, with every mass set to 25 u, and four hydrogens on each face, which extra anions balance (two H₂O in an oxide). Restraints kept it within 21 Å, the anions apart, and each hydrogen on an anion near its face. That potential, with D3's dispersion, laid the sheet on the film and set the stack's height. Then r²SCAN+rVV10 relaxed its atoms for up to about eight steps at Γ, and r²SCAN at one other k-point lined up the sheet and the film's middle by the potentials at their atoms. The insulator's edges are medians over 6 cells of the glass alone, which PET-MAD quenched and r²SCAN relaxed. They are from PBE0 with 1/ε∞ of exact exchange, in one snapshot of PET-MAD's zero-point and 300 K vibrations. The sheet is cut from the 2H crystal, as r²SCAN+rVV10 relaxes that. Its edges are the free sheet's in HSE06, each moved as spin–orbit coupling moves r²SCAN's. The code is our DFT code, but for the crystal, the spin–orbit shifts and the glass's ε∞, which are VASP's.", "check_against_measurements": {"summary": "This method failed its check, against 20 barriers for holes by photoemission on MoS₂ and WS₂ of one or more layers. A change of insulator was 1.31 eV off (root mean square), where 0.5 was allowed and predicting no change gives 1.28. The values were 1.0 eV off, and the worst, one each of TiO₂ and ZnO, 2.5 eV. Three changes of channel on silica were 0.95 eV off, against 0.57. Six conduction edges by internal photoemission were from 0.4 eV too low to 1.4 eV too high. These figures are from before hydrogen was tethered to the anions in the melt. The channel's gap, which the barrier for electrons subtracts, is unchecked, as are the density, the permittivity and the bonds.", "properties": {}}, "caveats": ["The barriers rest on the dipoles of the film's faces, which the potential and the assumed amount of hydrogen set, and the standard errors leave that out. The potential feels no long-range field, and nothing keeps a film unpolarised. So a stack's barriers are for the film's middle, between faces whose own can differ by 2 eV. An insulator that is grown on a sheet may meet it quite differently, and its screening of the sheet's gap isn't included.", "A stack has a gap if r²SCAN gives it over 0.3 eV at its one k-point. The others are averaged in, and the mean is unsound if they are the majority.", "By our own rule, a cell is partly crystallised if its cations' strongest Bragg peak is over half a perfect crystal's. Glassy ones have 0.15 to 0.4 of it, and some lie between.", "The hybrid's gaps of these glasses can miss those of real films by about 2 eV either way. Silica's is 9.9 eV against a measured 8.9 (Afanas'ev and Stesmans, 2000).", "The quick quench leaves defects in some films, such as molecules of water, or silicon with under four anions."], "this_stack": {"electron_barrier_ev": -0.536, "hole_barrier_ev": 4.571, "r2scan_gap_at_one_k_point_ev": 0.387}, "mean_of_all_stacks": {"electron_barrier_ev": -0.098, "hole_barrier_ev": 4.133, "percent_with_a_gap": 100.0}, "partly_crystallised": false, "strongest_bragg_peak_of_the_cations": 0.414, "closest_pair_across_without_hydrogen": {"atoms": "Se–O", "angstrom": 2.94}, "hydrogens_on_no_anion": 0, "oxygens_with_two_or_more_hydrogens": 3, "quench_ps": 15.0, "structure_from_learned_potential": {"lattice_angstrom": [[11.424, 0.0, 0.0], [-5.712, 9.894, 0.0], [0.0, 0.0, 24.942]], "sites_fractional": [["W", 0.176, 0.6771, 0.0676], ["Se", 0.8441, 0.3457, 0.0023], ["Se", 0.8441, 0.3455, 0.1357], ["W", 0.3435, 0.0111, 0.0682], ["Se", 0.0097, 0.678, 0.0012], ["Se", 0.0114, 0.6786, 0.1352], ["W", 0.1773, 0.1784, 0.0683], ["Se", 0.844, 0.8447, 0.0015], ["Se", 0.8437, 0.8441, 0.1352], ["W", 0.3442, 0.5112, 0.0681], ["Se", 0.0107, 0.1788, 0.0017], ["Se", 0.0109, 0.1784, 0.1353], ["W", 0.5105, 0.8439, 0.0682], ["Se", 0.1771, 0.5106, 0.0012], ["Se", 0.1779, 0.5123, 0.1348], ["W", 0.5106, 0.3456, 0.0678], ["Se", 0.177, 0.0113, 0.0015], ["Se", 0.1773, 0.0112, 0.135], ["W", 0.6773, 0.6778, 0.0682], ["Se", 0.3436, 0.3445, 0.0011], ["Se", 0.3441, 0.3448, 0.1349], ["W", 0.8455, 0.0114, 0.0685], ["Se", 0.511, 0.6783, 0.0014], ["Se", 0.5105, 0.678, 0.135], ["W", 0.6781, 0.1793, 0.0689], ["Se", 0.3443, 0.8446, 0.0013], ["Se", 0.3426, 0.8432, 0.1337], ["W", 0.8443, 0.5123, 0.0687], ["Se", 0.5116, 0.1778, 0.0019], ["Se", 0.51, 0.1792, 0.1342], ["W", 0.0101, 0.8443, 0.0683], ["Se", 0.6782, 0.5119, 0.0013], ["Se", 0.6767, 0.5112, 0.1353], ["W", 0.0108, 0.3453, 0.0686], ["Se", 0.6789, 0.0123, 0.0028], ["Se", 0.6779, 0.0111, 0.1346], ["O", 0.6463, 0.5454, 0.8068], ["Nb", 0.3818, 0.656, 0.7316], ["O", 0.5505, 0.9379, 0.8943], ["O", 0.1058, 0.4325, 0.5767], ["Al", 0.2871, 0.7471, 0.4172], ["O", 0.3679, 0.9152, 0.4357], ["Nb", 0.0193, 0.14, 0.6682], ["O", 0.5005, 0.0139, 0.2222], ["O", 0.4118, 0.1725, 0.612], ["O", 0.0512, 0.3186, 0.8333], ["O", 0.2252, 0.6864, 0.5584], ["O", 0.425, 0.3765, 0.4655], ["O", 0.196, 0.8739, 0.6152], ["O", 0.2978, 0.0755, 0.2708], ["Al", 0.0202, 0.7402, 0.4282], ["Nb", 0.1735, 0.0792, 0.3164], ["Al", 0.0084, 0.4518, 0.6309], ["O", 0.0073, 0.9684, 0.7837], ["Nb", 0.5861, 0.4606, 0.7418], ["O", 0.1849, 0.5843, 0.7521], ["O", 0.702, 0.7556, 0.3482], ["O", 0.5584, 0.6015, 0.7124], ["O", 0.7949, 0.8764, 0.4423], ["O", 0.7257, 0.1994, 0.3927], ["Nb", 0.0051, 0.8024, 0.6393], ["Nb", 0.6253, 0.958, 0.7604], ["Al", 0.1484, 0.99, 0.7474], ["O", 0.8373, 0.9804, 0.2931], ["O", 0.8536, 0.9821, 0.6952], ["O", 0.6562, 0.4505, 0.5827], ["Nb", 0.5245, 0.7403, 0.3358], ["O", 0.0422, 0.2019, 0.7399], ["Nb", 0.9258, 0.2918, 0.4128], ["O", 0.196, 0.254, 0.2958], ["O", 0.1717, 0.1764, 0.4663], ["O", 0.6021, 0.0591, 0.4827], ["O", 0.7089, 0.3897, 0.3198], ["O", 0.0287, 0.2998, 0.3564], ["O", 0.6418, 0.2084, 0.5789], ["O", 0.0294, 0.9092, 0.2977], ["Nb", 0.3467, 0.1961, 0.4504], ["Nb", 0.8482, 0.5962, 0.8152], ["O", 0.5211, 0.2052, 0.8753], ["O", 0.4472, 0.2959, 0.77], ["O", 0.2719, 0.1154, 0.3801], ["O", 0.0096, 0.6337, 0.4813], ["Nb", 0.7228, 0.7902, 0.6932], ["Nb", 0.7162, 0.6811, 0.4263], ["O", 0.3333, 0.6105, 0.6461], ["Al", 0.5804, 0.2981, 0.619], ["O", 0.9145, 0.6968, 0.5828], ["Nb", 0.091, 0.5423, 0.5174], ["O", 0.162, 0.2214, 0.6103], ["O", 0.3067, 0.4685, 0.7562], ["O", 0.1842, 0.1096, 0.6947], ["O", 0.811, 0.4686, 0.8684], ["O", 0.992, 0.9547, 0.6257], ["O", 0.5679, 0.8388, 0.278], ["Nb", 0.5271, 0.04, 0.3991], ["O", 0.4629, 0.7631, 0.7891], ["O", 0.3543, 0.7179, 0.3599], ["O", 0.5647, 0.8336, 0.6987], ["O", 0.7174, 0.8285, 0.7725], ["O", 0.6087, 0.3314, 0.6878], ["O", 0.7792, 0.4994, 0.7442], ["O", 0.8918, 0.739, 0.3875], ["O", 0.6644, 0.267, 0.7927], ["O", 0.2423, 0.8093, 0.2686], ["O", 0.0171, 0.6566, 0.7874], ["O", 0.6936, 0.9307, 0.5283], ["Nb", 0.7974, 0.5245, 0.5356], ["Nb", 0.2673, 0.4367, 0.6151], ["O", 0.3112, 0.7881, 0.7016], ["O", 0.9267, 0.0484, 0.8799], ["O", 0.7716, 0.6548, 0.4923], ["Al", 0.8956, 0.1762, 0.8547], ["O", 0.8904, 0.1248, 0.6114], ["Nb", 0.509, 0.0706, 0.5424], ["Nb", 0.8622, 0.9126, 0.8275], ["Nb", 0.7064, 0.3731, 0.3949], ["O", 0.9323, 0.3744, 0.7543], ["Nb", 0.2319, 0.4176, 0.3282], ["O", 0.1606, 0.5135, 0.2927], ["O", 0.0448, 0.3941, 0.469], ["Al", 0.7122, 0.9754, 0.4591], ["O", 0.0741, 0.6224, 0.6588], ["O", 0.5268, 0.6512, 0.4396], ["O", 0.9502, 0.9797, 0.5265], ["O", 0.2768, 0.0353, 0.7947], ["Nb", 0.007, 0.0142, 0.454], ["O", 0.3426, 0.4886, 0.5413], ["Nb", 0.1096, 0.3821, 0.7642], ["O", 0.5186, 0.214, 0.4135], ["O", 0.4626, 0.012, 0.3318], ["O", 0.9319, 0.4833, 0.5643], ["O", 0.0976, 0.3693, 0.6693], ["Nb", 0.289, 0.7832, 0.624], ["O", 0.5018, 0.0065, 0.792], ["Nb", 0.3641, 0.5146, 0.4664], ["O", 0.1336, 0.7201, 0.3853], ["O", 0.0814, 0.9034, 0.454], ["O", 0.6045, 0.92, 0.3985], ["O", 0.7076, 0.7956, 0.6166], ["Al", 0.1246, 0.6936, 0.7279], ["O", 0.8428, 0.35, 0.6533], ["O", 0.8715, 0.7556, 0.8496], ["Nb", 0.1273, 0.6607, 0.3085], ["O", 0.3815, 0.3853, 0.6497], ["Nb", 0.4605, 0.15, 0.8061], ["O", 0.2701, 0.6241, 0.4642], ["O", 0.4168, 0.5493, 0.3129], ["O", 0.9651, 0.6004, 0.2847], ["O", 0.0003, 0.0254, 0.3752], ["O", 0.7852, 0.053, 0.8049], ["O", 0.2684, 0.424, 0.402], ["O", 0.737, 0.4043, 0.4783], ["O", 0.8436, 0.7259, 0.6888], ["O", 0.4494, 0.9212, 0.5894], ["Al", 0.3779, 0.978, 0.2695], ["Nb", 0.767, 0.3101, 0.7204], ["Al", 0.8869, 0.8703, 0.34], ["O", 0.674, 0.8004, 0.8807], ["O", 0.7808, 0.207, 0.8876], ["O", 0.6454, 0.503, 0.4011], ["Al", 0.2949, 0.2035, 0.6415], ["O", 0.8966, 0.4452, 0.3955], ["O", 0.1046, 0.8388, 0.7131], ["Nb", 0.8214, 0.9563, 0.5778], ["O", 0.8755, 0.1239, 0.4488], ["O", 0.6866, 0.1153, 0.7162], ["O", 0.3823, 0.1118, 0.5069], ["Al", 0.7052, 0.2927, 0.8631], ["H", 0.5457, 0.9642, 0.231], ["H", 0.7409, 0.9408, 0.2832], ["H", 0.7877, 0.4542, 0.2991], ["H", 0.8684, 0.0695, 0.3077], ["H", 0.625, 0.032, 0.8932], ["H", 0.6197, 0.8464, 0.8858], ["H", 0.6157, 0.7151, 0.8632], ["H", 0.4959, 0.9285, 0.863]]}, "structure_after_r2scan": {"lattice_angstrom": [[11.424, 0.0, 0.0], [-5.712, 9.894, 0.0], [0.0, 0.0, 24.942]], "sites_fractional": [["W", 0.1781, 0.7065, 0.0685], ["Se", 0.8455, 0.3743, 0.0029], ["Se", 0.8466, 0.3748, 0.1369], ["W", 0.3462, 0.0409, 0.0694], ["Se", 0.0115, 0.7068, 0.0018], ["Se", 0.0132, 0.7076, 0.1363], ["W", 0.1796, 0.2077, 0.0692], ["Se", 0.8462, 0.8735, 0.002], ["Se", 0.8466, 0.8737, 0.1364], ["W", 0.346, 0.5407, 0.0693], ["Se", 0.0132, 0.208, 0.0021], ["Se", 0.0133, 0.2075, 0.1364], ["W", 0.5123, 0.8734, 0.0693], ["Se", 0.1789, 0.5397, 0.002], ["Se", 0.1792, 0.5411, 0.1362], ["W", 0.5128, 0.3745, 0.0694], ["Se", 0.1796, 0.0408, 0.0022], ["Se", 0.179, 0.0405, 0.1362], ["W", 0.6794, 0.7076, 0.0693], ["Se", 0.3463, 0.3742, 0.0023], ["Se", 0.3459, 0.3742, 0.1364], ["W", 0.848, 0.0406, 0.0691], ["Se", 0.5126, 0.7073, 0.0023], ["Se", 0.5125, 0.7072, 0.1364], ["W", 0.6797, 0.2082, 0.0702], ["Se", 0.3461, 0.8744, 0.0021], ["Se", 0.3435, 0.8716, 0.1351], ["W", 0.8461, 0.5411, 0.0696], ["Se", 0.5135, 0.2079, 0.003], ["Se", 0.5122, 0.2084, 0.1365], ["W", 0.0127, 0.8736, 0.0691], ["Se", 0.6795, 0.541, 0.0023], ["Se", 0.6793, 0.5411, 0.1365], ["W", 0.0125, 0.3738, 0.0694], ["Se", 0.6804, 0.0416, 0.0036], ["Se", 0.6817, 0.0403, 0.1355], ["O", 0.6526, 0.5464, 0.8052], ["Nb", 0.3835, 0.6456, 0.7302], ["O", 0.5496, 0.91, 0.8934], ["O", 0.1065, 0.427, 0.5761], ["Al", 0.2802, 0.742, 0.4171], ["O", 0.3592, 0.9085, 0.4374], ["Nb", 0.0211, 0.1316, 0.6626], ["O", 0.5104, 0.0333, 0.2258], ["O", 0.421, 0.1683, 0.61], ["O", 0.0579, 0.3039, 0.8285], ["O", 0.2306, 0.6809, 0.5579], ["O", 0.4195, 0.3697, 0.4646], ["O", 0.2013, 0.8674, 0.6148], ["O", 0.2984, 0.0722, 0.274], ["Al", 0.0137, 0.7337, 0.4297], ["Nb", 0.1722, 0.0745, 0.3167], ["Al", 0.0074, 0.4436, 0.6298], ["O", 0.0099, 0.964, 0.777], ["Nb", 0.5856, 0.4492, 0.7433], ["O", 0.1874, 0.5716, 0.751], ["O", 0.6987, 0.7525, 0.3508], ["O", 0.5547, 0.5893, 0.7109], ["O", 0.7816, 0.866, 0.4482], ["O", 0.7197, 0.1903, 0.3958], ["Nb", 0.0105, 0.7961, 0.6398], ["Nb", 0.6301, 0.9497, 0.757], ["Al", 0.1558, 0.9866, 0.7451], ["O", 0.8349, 0.9715, 0.2922], ["O", 0.832, 0.9669, 0.6745], ["O", 0.6635, 0.4502, 0.5851], ["Nb", 0.519, 0.7337, 0.3378], ["O", 0.0235, 0.1834, 0.7336], ["Nb", 0.9198, 0.2826, 0.4143], ["O", 0.1891, 0.2468, 0.2961], ["O", 0.1644, 0.167, 0.4699], ["O", 0.5926, 0.0527, 0.4852], ["O", 0.7042, 0.3842, 0.3231], ["O", 0.0217, 0.29, 0.3582], ["O", 0.6481, 0.2057, 0.5788], ["O", 0.0285, 0.9039, 0.301], ["Nb", 0.3388, 0.1875, 0.4519], ["Nb", 0.8524, 0.5878, 0.8146], ["O", 0.5254, 0.1868, 0.8761], ["O", 0.4534, 0.2901, 0.7746], ["O", 0.2626, 0.1074, 0.3825], ["O", 0.0075, 0.626, 0.4821], ["Nb", 0.7109, 0.7673, 0.6865], ["Nb", 0.7119, 0.676, 0.4273], ["O", 0.3378, 0.6052, 0.6443], ["Al", 0.5901, 0.2963, 0.6199], ["O", 0.9212, 0.6926, 0.5827], ["Nb", 0.0928, 0.5361, 0.517], ["O", 0.1708, 0.2174, 0.6077], ["O", 0.3065, 0.4517, 0.7521], ["O", 0.1971, 0.1102, 0.694], ["O", 0.8093, 0.4595, 0.8671], ["O", 0.0047, 0.9524, 0.6269], ["O", 0.5636, 0.8328, 0.2807], ["Nb", 0.5204, 0.0316, 0.4014], ["O", 0.4678, 0.7488, 0.7874], ["O", 0.3491, 0.7139, 0.3604], ["O", 0.5591, 0.821, 0.6952], ["O", 0.7286, 0.8302, 0.7633], ["O", 0.6056, 0.3192, 0.6893], ["O", 0.7786, 0.4884, 0.7443], ["O", 0.8857, 0.7327, 0.3886], ["O", 0.6671, 0.2555, 0.7931], ["O", 0.243, 0.8073, 0.2691], ["O", 0.0199, 0.6436, 0.7857], ["O", 0.6894, 0.936, 0.5352], ["Nb", 0.8009, 0.5217, 0.536], ["Nb", 0.2693, 0.4301, 0.6136], ["O", 0.3118, 0.7786, 0.702], ["O", 0.9346, 0.0384, 0.8748], ["O", 0.7757, 0.6491, 0.4918], ["Al", 0.9009, 0.1665, 0.8533], ["O", 0.9115, 0.1391, 0.6055], ["Nb", 0.5051, 0.0689, 0.5459], ["Nb", 0.8665, 0.9045, 0.8229], ["Nb", 0.6994, 0.3637, 0.3976], ["O", 0.9352, 0.3665, 0.7533], ["Nb", 0.2261, 0.4119, 0.3273], ["O", 0.1518, 0.5069, 0.295], ["O", 0.0455, 0.3873, 0.4694], ["Al", 0.7051, 0.9704, 0.4642], ["O", 0.077, 0.6148, 0.6581], ["O", 0.5197, 0.6427, 0.4372], ["O", 0.9367, 0.9653, 0.5307], ["O", 0.282, 0.0263, 0.793], ["Nb", 0.9965, 0.0069, 0.4577], ["O", 0.3391, 0.4821, 0.5395], ["Nb", 0.1126, 0.3691, 0.7602], ["O", 0.5122, 0.2065, 0.4152], ["O", 0.4561, 0.0031, 0.3343], ["O", 0.9326, 0.4751, 0.5636], ["O", 0.104, 0.3655, 0.6676], ["Nb", 0.2928, 0.7754, 0.6239], ["O", 0.5062, 0.993, 0.7913], ["Nb", 0.358, 0.5063, 0.4645], ["O", 0.1269, 0.7156, 0.3857], ["O", 0.0689, 0.8939, 0.4574], ["O", 0.5982, 0.9125, 0.4027], ["O", 0.6992, 0.7683, 0.6106], ["Al", 0.1278, 0.6837, 0.7275], ["O", 0.8416, 0.3472, 0.6533], ["O", 0.8829, 0.7516, 0.8452], ["Nb", 0.1243, 0.6598, 0.3085], ["O", 0.3886, 0.382, 0.6461], ["Nb", 0.4649, 0.136, 0.8074], ["O", 0.2654, 0.6179, 0.4633], ["O", 0.4109, 0.5429, 0.3143], ["O", 0.9625, 0.6036, 0.2859], ["O", 0.9872, 0.0147, 0.3798], ["O", 0.786, 0.0432, 0.8035], ["O", 0.2602, 0.4138, 0.4017], ["O", 0.7339, 0.3976, 0.4796], ["O", 0.8452, 0.7204, 0.6874], ["O", 0.4533, 0.9191, 0.592], ["Al", 0.38, 0.9751, 0.27], ["Nb", 0.7698, 0.3026, 0.7214], ["Al", 0.8827, 0.8654, 0.341], ["O", 0.681, 0.7863, 0.8728], ["O", 0.7925, 0.2029, 0.8866], ["O", 0.6417, 0.4959, 0.4043], ["Al", 0.3029, 0.1998, 0.6399], ["O", 0.8917, 0.4355, 0.3979], ["O", 0.1089, 0.8312, 0.7125], ["Nb", 0.8152, 0.9509, 0.5835], ["O", 0.8704, 0.1157, 0.4525], ["O", 0.6893, 0.1066, 0.7141], ["O", 0.376, 0.105, 0.5084], ["Al", 0.7099, 0.2824, 0.8642], ["H", 0.56, 0.9857, 0.2271], ["H", 0.7396, 0.9342, 0.2813], ["H", 0.7764, 0.4476, 0.2995], ["H", 0.8702, 0.0646, 0.3029], ["H", 0.6186, 0.0052, 0.8963], ["H", 0.621, 0.8248, 0.8818], ["H", 0.6261, 0.694, 0.8606], ["H", 0.4944, 0.9043, 0.863]]}, "definitions": "The barrier for holes is the channel's valence edge less the insulator's, and that for electrons is the insulator's conduction edge less the channel's. By our own rule, the glass's valence edge passes over one filled level for every 20 anions, which in oxides usually puts it 0.2 to 0.7 eV under the highest, and with nitrogen can put it further. Its conduction edge passes over up to as many empty levels that are spread over fewer than ten atoms.", "run_times": ["r²SCAN and HSE06 on the channel in our DFT code, 2 runs (3 to 12 atoms): 24 to 45 s each on 16 vCPUs (AMD EPYC, Intel Xeon).", "melt, quench and vibrations of the glass with PET-MAD, 6 runs (96 atoms): 1,932 to 2,363 s each on 4 vCPUs (AMD EPYC).", "r²SCAN relaxation of the glass in our DFT code, 6 runs (96 atoms): 235 to 810 s each on 16 vCPUs (AMD EPYC, Intel Xeon).", "levels of the glass in our DFT code, once with HSE06 and twice with dielectric-dependent PBE0, 6 runs (96 atoms): 204 to 432 s each on 16 vCPUs (AMD EPYC, Intel Xeon).", "melt and quench of the film with PET-MAD, 16 runs (140 atoms): 1,590 to 2,674 s each on 4 vCPUs (AMD EPYC).", "relaxation of the sheet on the film with PET-MAD and D3, 16 runs (176 atoms): 447 to 1,049 s each on 4 vCPUs (AMD EPYC).", "r²SCAN+rVV10 relaxation of the stack in our DFT code, 16 runs (176 atoms): 77 to 198 s each on 16 vCPUs (AMD EPYC, Intel Xeon)."]}